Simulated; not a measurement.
{"material": "amorphous Zr₃₆Hf₂₆Nb₂₃Al₁₅ oxide", "nominal_atomic_percent": {"Al": 4.93, "Hf": 8.55, "Nb": 7.57, "O": 67.11, "Zr": 11.84}, "how_its_cells_were_made": "The learned potential PET-MAD-S 1.6 cooled 6 melts of about 99 atoms (starting temperature 4200 to 4500 K) at 93 to 99 K/ps, with its pressure corrected to DFT's, to 45% of their starting temperature, and then to 300 K in a few ps. VASP, in r²SCAN+rVV10 without spin, then relaxed each glass's atoms and volume at 0 K. Springs kept the hot anions from pairing. So fast a quench leaves more disorder than a real glass has, and the composition may really crystallise or unmix.", "cell": "Number 4 of 6. One cell's values scatter about the glass's.", "atoms_in_the_cell": {"Al": 5, "Hf": 9, "Nb": 7, "O": 67, "Zr": 12}, "structure": {"method": "A learned potential's quench, last relaxed in r²SCAN+rVV10 by our DFT code.", "cubic_cell_side_angstrom": 10.747, "positions_angstrom": {"Al": [[6.85, 3.69, 2.1], [7.91, 9.18, 6.4], [3.62, 3.37, 7.84], [3.5, 1.38, 5.71], [3.58, 8.13, 8.45]], "Hf": [[8.87, 3.47, 4.74], [3.19, 4.21, 0.58], [10.63, 0.65, 5.57], [4.67, 7.01, 0.19], [6.09, 3.47, 9.85], [9.57, 2.99, 8.07], [9.33, 5.96, 6.85], [0.16, 0.83, 10.08], [1.36, 5.55, 8.59]], "Nb": [[7.13, 6.67, 4.27], [2.19, 7.55, 5.67], [5.15, 3.69, 4.67], [3.96, 0.74, 9.23], [4.98, 8.95, 5.28], [3.08, 9.79, 0.98], [0.18, 8.66, 8.11]], "O": [[6.65, 2.88, 5.09], [6.15, 0.01, 2.68], [2.1, 8.52, 7.48], [10.14, 4.94, 8.42], [8.99, 7.07, 10.2], [8.6, 9.8, 2.59], [7.45, 4.48, 0.65], [5.2, 3.85, 2.77], [3.13, 6.2, 1.37], [2.22, 0.15, 10.2], [10.62, 2.6, 6.34], [7.3, 9.69, 10.65], [4.5, 0.33, 0.39], [0.35, 2.59, 9.34], [5.66, 5.55, 5.28], [6.03, 2.46, 0.88], [4.2, 9.86, 8.56], [8.77, 1.49, 5.25], [8.4, 4.14, 6.6], [0.58, 1.57, 1.25], [4.09, 10.46, 5.76], [3.35, 6.27, 8.49], [7.38, 6.23, 8.04], [7.95, 2.4, 2.8], [0.37, 0.02, 3.65], [9.12, 8.09, 7.48], [0.51, 6.77, 7.05], [1.44, 8.98, 1.64], [7.95, 7.31, 2.6], [10.01, 4.54, 1.27], [6.66, 10.18, 5.38], [3.72, 3.02, 9.67], [1.81, 1.53, 5.17], [7.41, 9.77, 8.06], [0.37, 10.2, 7.05], [4.35, 1.82, 4.14], [5.79, 1.44, 9.12], [1.56, 5.02, 10.53], [9.15, 9.76, 5.16], [3.41, 1.56, 7.56], [2.01, 4.02, 7.5], [3.05, 8.22, 10.31], [5.25, 4.22, 7.99], [7.85, 2.88, 9.16], [10.36, 4.91, 5.22], [9.37, 0.95, 8.34], [2.15, 3.67, 3.64], [5.94, 8.12, 3.67], [4.65, 8.71, 1.43], [0.81, 7.33, 9.55], [3.78, 3.3, 5.96], [9.05, 1.17, 0.21], [10.47, 7.19, 1.89], [6.62, 7.83, 6.08], [10.42, 9.61, 9.62], [4.23, 7.77, 6.66], [3.08, 2.52, 1.57], [6.65, 7.24, 0.5], [8.71, 6.9, 5.09], [0.71, 8.07, 4.65], [5.38, 7.59, 9.03], [2.44, 5.78, 5.44], [10.46, 2.67, 3.51], [4.96, 5.02, 10.74], [7.63, 4.86, 3.46], [3.4, 8.3, 4.38], [3.04, 0.15, 2.51]], "Zr": [[10.45, 8.92, 3.16], [7.5, 8.01, 9.29], [7.77, 0.32, 3.97], [1.38, 3.9, 5.42], [5.5, 6.16, 7.38], [4.78, 1.46, 2.14], [1.67, 1.8, 3.01], [9.65, 2.67, 1.56], [1.34, 7.04, 0.7], [8.7, 6.08, 1.09], [7.71, 0.62, 9.41], [6.82, 8.96, 1.76]]}}, "density": {"method": "The volume that VASP's r²SCAN+rVV10 gave after the learned potential's quench.", "known_error": "It was 4% from the measured density (root mean square) in 45 oxide glasses and dense films.", "g_per_cm3": 6.1}, "thermal_conductivity": {"method": "Calculated by the harmonic theory of Allen and Feldman, in r²SCAN+rVV10 without spin, by our plane-wave PAW DFT code. That relaxed the cell's atoms again at its volume, to 0.003 eV/Å, and found its force constants by perturbation theory, at 500 eV and Γ. They were interpolated to 4×4×4 wavevectors, with the long-ranged forces of the Born charges. A mode's diffusivity sums its couplings to the others by the heat flux, and we gave that sum's delta function a Gaussian's standard deviation of 1.2 meV, which is four spacings of the lower half of the modes. The modes have Bose–Einstein statistics, and the structure is frozen at every temperature. Anharmonicity, the long free paths of sound waves, any electrons' heat and a film's interfaces are left out.", "known_error": "It usually reads low, and it failed its check on films. For about 55 bulk oxide glasses at room temperature, it gave a median 0.8 of the measured value, and 0.65 to 1.1 for eight in ten. About a quarter of those were measured as diffusivities, which we multiplied by our own heat capacities. For 19 oxide and nitride films the median was 0.8 too, but that range was 0.5 to 1.6, and it predicted the changes between one laboratory's films no better than assuming none. In–Zn and In–Ga–Zn oxides read 0.45 to 0.75, and no oxide of Hf or Zr could be checked. Other temperatures are nearly unchecked, and the cold values can be much lower still, as Si₃N₄'s was at 100 K.", "at_300_k_w_per_m_k": 0.897, "along_x_y_and_z_at_300_k_w_per_m_k": [0.911, 0.968, 0.813], "by_temperature_w_per_m_k": {"100 K": 0.418, "150 K": 0.594, "200 K": 0.727, "250 K": 0.826, "300 K": 0.897, "400 K": 0.987, "500 K": 1.04, "600 K": 1.07}}, "dielectric_response": {"method": "Perturbation theory in r²SCAN+rVV10 by our DFT code, on a shifted 2×2×2 mesh, with the ions' part from the harmonic modes at Γ. One soft mode can dominate that part in a cell.", "known_error": "These weren't themselves checked against measurements. In 356 oxide cells both constants were a median 2% above those of a method in VASP, whose static constant erred by about 25% against measured oxides. That one was 1.6 to 1.8 times too high for five of nine films with much La or Zr, and only 0.4 to 0.6 of the four highest measured constants, those of Nb₂O₅, SrTa₂O₆, LaLuO₃ and a bismuth borate.", "electronic_dielectric_constant": 4.38, "static_dielectric_constant": 18.5, "mean_born_charges_e": {"Al": 3.19, "Hf": 4.99, "Nb": 5.61, "O": -2.41, "Zr": 5.13}}, "run_times": ["r²SCAN+rVV10 relaxation, perturbation theory with a field and Allen–Feldman sums in our DFT code (100 atoms): 636 s on 16 vCPUs (AMD EPYC)."]}